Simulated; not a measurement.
{"formula": "CuInP2Se6", "space_group": "P-31c", "property": "band gap", "method": {"name": "HSE06, without phonons or spin–orbit coupling, but for the values that name the coupling", "program": "dft", "known_error": "In our tests on 80 compounds of Cu or Ag, HSE06 missed the measured gap by 0.35 eV on average, and was usually too narrow."}, "notes": ["Coordinates of k are in the reciprocal axes of the conventional cell.", "The remaining notes are on the crystal's structure and ground state.", "A real form can lie above another if it is made at high pressure or temperature. DFT can also misrank two forms, as r²SCAN puts rutile above anatase, and hcp Co above bcc."], "caution": "The crystal's structure or ground state is in some doubt; see the notes after the results.", "structure": {"cell": {"a": 6.369, "c": 13.322}, "sites": [["Cu", "2c", "1/3", "2/3", 0.25], ["In", "2a", 0, 0, 0.25], ["P", "4f", "1/3", "2/3", 0.6657], ["Se", "12i", 0.0064, 0.3474, 0.1225]], "relaxed_in": "r²SCAN+rVV10", "starting_structure": "a calculated one from the Materials Project"}, "values": {"band_gap_eV": 1.27, "gap_type": "direct", "valence_top_at": "Γ", "conduction_bottom_at": "Γ", "least_direct_gap_eV": 1.27, "band_gap_with_spin_orbit_eV": 1.25}, "ground_state": {"method": "r²SCAN+rVV10", "program": "dft", "energy_above_hull_meV_per_atom": 13, "band_gap_eV": 0.53, "magnetic_order": "none"}, "notes_on_the_results": {"notes": ["The valence bands are as high at a point near k = (0.12, 0.12, 0.12), to within 0.01 eV.", "The gap with spin–orbit coupling is HSE06's, less the 0.02 eV that the coupling takes from the gap in r²SCAN on this structure.", "The remaining notes are on the crystal's structure and ground state.", "The crystal lies 13 meV per atom above another structure of this formula, one from our own calculations in space group P31c."]}, "run_times": {"this_property": ["HSE06 single point with band energies (20 atoms, 48 k-points, bands at 5 k-points): 88 s on 16 vCPUs (AMD EPYC).", "r²SCAN single point, 2 runs (20 atoms): 15 s (32 k-points) and 24 s (108 k-points) on 4 vCPUs (AMD EPYC).", "r²SCAN single point with band energies, 3 runs (20 atoms, 75 k-points): from 6 s (bands at 12 k-points) to 17 s (bands at 53 k-points) on 16 vCPUs (AMD EPYC), summing to 37 s.", "r²SCAN+SOC single point with band energies (20 atoms, 48 k-points, with a search for the band edges over many further k-points): 36 s on 16 vCPUs (AMD EPYC).", "Together these used 46 vCPU-minutes.", "Of these, the runs added for a study of the band edges with spin–orbit coupling (methods run: r²SCAN, r²SCAN+SOC) used 22 vCPU-minutes.", "A calculation may also rest on runs that weren't added for it."]}}